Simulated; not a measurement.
{"material": "Hf0.5Zr0.5O2 with Al on 6.25% of the cation sites and F on 3.12% of the anion sites, stress-free", "series": ["Hf0.5Zr0.5O2 with n Al on cation sites and n F on anion sites, in a cell of 32 formula units, stress-free: the number n changes", "Fluorite oxides with 2 Al on cation sites and 2 F on anion sites, in a cell of 32 formula units, stress-free: the host changes", "Hf0.5Zr0.5O2 with 2 X on cation sites and 2 F on anion sites, in a cell of 32 formula units, stress-free: the element X changes", "Hf0.5Zr0.5O2 with 2 Al on cation sites and 2 X on anion sites, in a cell of 32 formula units, stress-free: the element X changes"], "method": "Plane-wave PAW DFT in our DFT code, with static nuclei, in a neutral periodic cell of 32 formula units, Hf15Zr15Al2O62F2. Structures were searched with the learned potential PET-MAD, which also proposed the steps, and relaxed on r²SCAN+rVV10's forces at the k-point (¼, ¼, ¼). Values in r²SCAN, PBEsol and LDA are each relaxed again in that functional, on its own lattice, and HSE06's are single points on the r²SCAN+rVV10 structures. Energies, gaps and charges are taken on four k-points that include Γ, after a search for lower electronic states, which also tries spin in the main method, and in the others if the gap is narrow. A gap is between the last filled and the first empty level there, a defect's included. The smooth cutoff is centred at 570 eV, or 510 eV in HSE06. The cell's edges are free and its angles held. The polar phase's long axis is a, its polar and spacer layers alternate along b, and its polar axis is c. Space groups are those of the pure oxides. The starting state was tested for a plateau by relaxing its atoms further, towards 0.001 eV/Å, and then its cell if they moved, and any fall of over 0.5 meV per formula unit was kept. The reversed states and any minimum on a route weren't tested so. The cations are in one fixed quasi-random arrangement. Coordinations are Hoppe's effective ones, with their weighted bond lengths. The dopants' and vacancies' sites aren't searched again in the reversed state, so it can differ in energy. Uniform reversal is a climbing elastic band on which the rows of anions along c are held in step, as is the ions' net shift along a and b. The atoms are otherwise free. A barrier is its top over the starting state. That top wasn't tested for a second unstable direction, so a lower way may lie beside it. The polarisation is half the charge that a reversal moves along c, by Berry phases. Those phases, and the images' and the reversed state's energies, are at (¼, ¼, ¼). The steepest slope is the field along c at which the band's own path would run downhill throughout. Nothing is relaxed in a field, so it only estimates the intrinsic coercive field. Real films switch by nuclei and moving walls, at lower fields. The free path holds no atoms, and its barrier depends on the cell's size. It was searched with PET-MAD, on which its way between the saddles rests. The other methods have only the saddle that is highest in the main one.", "known_errors": ["The checks against measurements give mean differences, for r²SCAN+rVV10 unless another method is named. Our marks were set beforehand. A value's is in brackets, and changes between compositions or stresses have to be within 50% of their size, with 80% going the right way.", "The polarisation by the tetragonal route, against spontaneous ones inferred from Y-doped HfO2 films: 12% off on 3 values (mark 20%). This met our marks.", "That polarisation, against √3 times the remanent one of (111) HfO2 films with Ce, Y or Zr: 2.1 times as large on 5 values (mark 20%); the changes are 46% off; 2 of 2 go the right way. This missed our marks. A remanent value counts only the part of a film that is polar and switches.", "The steepest slope of a uniform reversal's energy against its polarisation, on the route where it's least, against the coercive fields along c of (111) HfO2 films with Ce, Y or Zr: 7.7 times as large on 5 values (mark 50%). This missed our marks. Films switch by nuclei and moving walls.", "Barriers have no measured values. Other dopants weren't checked, nor the effects of vacancies or strain.", "VASP's r²SCAN+rVV10 differs by 4% on 22 barriers (of 74 meV per formula unit on average).", "In undoped crystals, on 24 barriers (of 106 meV per formula unit on average), the differences from the RPA are 5% for r²SCAN+rVV10, 7% for r²SCAN, 5% for PBEsol, 9% for LDA and 12% for HSE06.", "The free path is searched twice, the second time harder, and the lower sound one is kept. ", "Our DFT code warns that the Berry phases' mesh is coarse, but 2×2×4 k-points changed 15 polarisations by 0.3% at most.", "Another quasi-random arrangement of the dopants changed 48 uniform barriers by 11% on average, and 37 meV per formula unit at most."], "starting_state": {"r²SCAN+rVV10": {"a_b_c_A": [5.261, 5.016, 5.057], "volume_per_cation_site_A3": 33.36, "by_element": {"Al": {"coordination": 5.9, "bond_A": 1.946, "bader_charge_e": 2.6}, "Hf": {"coordination": 6.6, "bond_A": 2.122, "bader_charge_e": 2.73}, "Zr": {"coordination": 6.6, "bond_A": 2.138, "bader_charge_e": 2.69}, "O": {"coordination": 3.3, "bond_A": 2.115, "bader_charge_e": -1.37}, "F": {"coordination": 1.9, "bond_A": 2.086, "bader_charge_e": -0.87}}, "mean_anion_shifts_from_fluorite_A": {"tetragonal_along_a": 0.375, "polar_along_c": 0.252, "antipolar_along_c": 0.279}}, "gap_eV": {"r²SCAN+rVV10": 4.61, "HSE06": 5.75}}, "uniform_reversal": {"by the tetragonal structure": {"motion": "The threefold oxygens go back through their fluorite sites, and the same layers end polar.", "barrier_meV_per_formula_unit": {"r²SCAN+rVV10": 58.8, "r²SCAN": 56.6, "PBEsol": 56.5, "LDA": 56.1, "HSE06": 56.3}, "polarisation_uC_per_cm2": {"r²SCAN+rVV10": 47.5, "r²SCAN": 45.1, "PBEsol": 48.4, "LDA": 51.2}, "steepest_slope_as_a_field_there_and_back_MV_per_cm": {"r²SCAN+rVV10": [11.0], "r²SCAN": [10.3, 10.1], "PBEsol": [11.4, 11.2], "LDA": [11.7, 11.5]}, "reversed_state's_energy_meV_per_formula_unit": {"r²SCAN+rVV10": 24.4, "r²SCAN": 25.9, "PBEsol": 21.4, "LDA": 19.9}, "r²SCAN+rVV10": {"tetragonal_minimum": "a distorted one, in which only 47% of the Hf and Zr that could have eight bonds keep them", "anions'_mean_travel_against_the_cations_A": 0.527, "effective_charge_of_an_anion_over_that_travel_e": -1.87, "images": {"charge_switched_uC_per_cm2": [0.0, 6.5, 14.7, 24.1, 29.7, 36.1, 42.0, 51.4, 61.7, 71.3, 79.6, 87.4, 94.9], "energy_meV_per_formula_unit": [0.0, 9.2, 26.4, 34.3, 31.9, 25.4, 20.6, 30.5, 49.8, 58.9, 50.9, 33.7, 24.4], "largest_force_left_eV_per_A": 0.03}}, "top": {"r²SCAN+rVV10": {"a_b_c_A": [5.245, 5.05, 5.059], "volume_per_cation_site_A3": 33.49, "by_element": {"Al": {"coordination": 4.7, "bond_A": 1.885, "bader_charge_e": 2.6}, "Hf": {"coordination": 6.1, "bond_A": 2.111, "bader_charge_e": 2.73}, "Zr": {"coordination": 6.3, "bond_A": 2.132, "bader_charge_e": 2.7}, "O": {"coordination": 3.1, "bond_A": 2.102, "bader_charge_e": -1.37}, "F": {"coordination": 2.1, "bond_A": 2.074, "bader_charge_e": -0.87}}, "mean_anion_shifts_from_fluorite_A": {"tetragonal_along_a": 0.341, "polar_along_c": -0.14, "antipolar_along_c": -0.124}}, "gap_eV": {"r²SCAN+rVV10": 4.59, "HSE06": 5.75}}}, "with the layers changing roles": {"motion": "The spacer layers turn polar as the polar ones turn into spacers. Halfway is the Pbcn structure, or the tetragonal one where the antipolar shift vanishes.", "barrier_meV_per_formula_unit": {"r²SCAN+rVV10": 67.4, "r²SCAN": 44.8, "PBEsol": 69.7, "HSE06": 35.0}, "HSE06_along_the_band": {"about": "The r²SCAN+rVV10 top is image 8, where the start is 0. HSE06 was run on each inner image whose r²SCAN+rVV10 energy over the start is positive and exceeds 80% of HSE06's at that top, and its highest counts as its top. Its own path wasn't relaxed.", "energy_by_image_meV_per_formula_unit": {"2": 19.0, "3": 27.2, "4": 21.2, "5": 11.9, "6": 4.3, "7": 14.4, "8": 29.9, "9": 35.0, "10": 33.5, "11": 25.5}}, "another_way": "In r²SCAN+rVV10 this band keeps an antipolar shift halfway, as the Pbcn structure does. A second band to the same state, begun by the tetragonal structure, has a barrier of 53.7 meV per formula unit. So this route's other values aren't for the lowest way to that state. It's also under the other routes' barriers to reversal.", "polarisation_uC_per_cm2": {"r²SCAN+rVV10": 44.5, "r²SCAN": 41.7, "PBEsol": 45.6, "LDA": 49.0}, "steepest_slope_as_a_field_there_and_back_MV_per_cm": {"r²SCAN+rVV10": [9.2], "r²SCAN": [9.4, 7.2], "PBEsol": [9.4]}, "reversed_state's_energy_meV_per_formula_unit": {"r²SCAN+rVV10": 26.7, "r²SCAN": 24.2, "PBEsol": 27.6, "LDA": 30.0}, "no_field": "In LDA the band takes another way, or is too irregular for one.", "antipolar_shift_near_halfway_A": {"r²SCAN+rVV10": 0.37, "r²SCAN": 0.38, "PBEsol": 0.37, "LDA": 0.03}, "r²SCAN+rVV10": {"anions'_mean_travel_against_the_cations_A": 0.485, "effective_charge_of_an_anion_over_that_travel_e": -1.91, "images": {"charge_switched_uC_per_cm2": [0.0, 9.5, 19.3, 28.5, 37.4, 41.7, 45.1, 49.9, 57.1, 62.5, 70.2, 79.6, 89.1], "energy_meV_per_formula_unit": [0.0, 11.5, 36.5, 56.6, 63.8, 62.3, 60.6, 63.4, 67.6, 65.0, 53.7, 35.8, 26.7], "largest_force_left_eV_per_A": 0.03}}, "top": {"r²SCAN+rVV10": {"a_b_c_A": [5.517, 4.986, 5.116], "volume_per_cation_site_A3": 35.18, "by_element": {"Al": {"coordination": 5.7, "bond_A": 1.919, "bader_charge_e": 2.61}, "Hf": {"coordination": 5.7, "bond_A": 2.078, "bader_charge_e": 2.73}, "Zr": {"coordination": 5.7, "bond_A": 2.097, "bader_charge_e": 2.7}, "O": {"coordination": 2.9, "bond_A": 2.072, "bader_charge_e": -1.37}, "F": {"coordination": 2.6, "bond_A": 2.162, "bader_charge_e": -0.86}}, "mean_anion_shifts_from_fluorite_A": {"tetragonal_along_a": 0.493, "polar_along_c": -0.064, "antipolar_along_c": 0.311}}, "gap_eV": {"r²SCAN+rVV10": 4.97, "HSE06": 6.13}}}, "across the cation planes": {"motion": "The threefold oxygens go on through a plane of cations, by the Pbcm structure. That moves charge the opposite way to the other two routes.", "barrier_meV_per_formula_unit": {"r²SCAN+rVV10": 138.4, "r²SCAN": 153.4, "PBEsol": 139.3, "LDA": 133.3, "HSE06": 170.0}, "polarisation_uC_per_cm2": {"r²SCAN+rVV10": 71.8, "r²SCAN": 73.4, "PBEsol": 71.2, "LDA": 70.5}, "steepest_slope_as_a_field_there_and_back_MV_per_cm": {"r²SCAN+rVV10": [14.4, 14.4], "r²SCAN": [15.6, 15.6], "PBEsol": [14.2, 14.2], "LDA": [14.1, 14.0]}, "reversed_state's_energy_meV_per_formula_unit": {"r²SCAN+rVV10": 2.8, "r²SCAN": 2.6, "PBEsol": 2.2, "LDA": 2.5}, "r²SCAN+rVV10": {"anions'_mean_travel_against_the_cations_A": 0.762, "effective_charge_of_an_anion_over_that_travel_e": -1.96, "images": {"charge_switched_uC_per_cm2": [0.0, 8.2, 18.7, 32.2, 50.7, 71.9, 93.5, 112.0, 125.3, 135.4, 143.7], "energy_meV_per_formula_unit": [0.0, 9.2, 39.2, 73.5, 114.9, 138.4, 114.3, 73.8, 40.5, 11.8, 2.8], "largest_force_left_eV_per_A": 0.04}}, "top": {"r²SCAN+rVV10": {"a_b_c_A": [5.245, 4.963, 4.986], "volume_per_cation_site_A3": 32.45, "by_element": {"Al": {"coordination": 5.9, "bond_A": 1.951, "bader_charge_e": 2.61}, "Hf": {"coordination": 6.2, "bond_A": 2.11, "bader_charge_e": 2.72}, "Zr": {"coordination": 6.1, "bond_A": 2.126, "bader_charge_e": 2.67}, "O": {"coordination": 3.1, "bond_A": 2.094, "bader_charge_e": -1.36}, "F": {"coordination": 1.6, "bond_A": 1.988, "bader_charge_e": -0.88}}, "mean_anion_shifts_from_fluorite_A": {"tetragonal_along_a": 0.359, "polar_along_c": 0.624, "antipolar_along_c": 0.624}}, "gap_eV": {"r²SCAN+rVV10": 4.65, "HSE06": 5.67}}}}, "easiest_uniform_route": {"r²SCAN+rVV10": "with the layers changing roles", "r²SCAN": "with the layers changing roles", "note": "r²SCAN+rVV10 counts the second band with the layers changing roles. The other methods have only the first bands."}, "lowest_free_path_found": {"search": "PET-MAD relaxed 14 paths, towards 3 reversed states. The one that was kept, by its r²SCAN+rVV10 top, began as the route by the tetragonal structure, taken as a moving front. It has 2 high summits in PET-MAD, of which r²SCAN+rVV10 refined 1. No path began from the second, lower band with the layers changing roles, which might have led to a lower one.", "barrier_meV_per_formula_unit": {"r²SCAN+rVV10": 45.9, "r²SCAN": 44.2, "PBEsol": 44.7, "LDA": 43.2}, "r²SCAN+rVV10": {"barrier_eV_per_cell": 1.47, "barrier_over_the_lowest_uniform_one": 0.85, "rows_of_oxygen_at_the_top": {"under a fifth of the way": 0, "on their way": 4, "over four fifths of the way": 4}}, "top": {"r²SCAN+rVV10": {"a_b_c_A": [5.241, 5.051, 5.058], "volume_per_cation_site_A3": 33.47, "by_element": {"Al": {"coordination": 5.2, "bond_A": 1.899, "bader_charge_e": 2.6}, "Hf": {"coordination": 6.2, "bond_A": 2.112, "bader_charge_e": 2.73}, "Zr": {"coordination": 6.4, "bond_A": 2.134, "bader_charge_e": 2.69}, "O": {"coordination": 3.1, "bond_A": 2.105, "bader_charge_e": -1.37}, "F": {"coordination": 1.7, "bond_A": 1.988, "bader_charge_e": -0.87}}, "mean_anion_shifts_from_fluorite_A": {"tetragonal_along_a": 0.34, "polar_along_c": -0.132, "antipolar_along_c": -0.12}}, "gap_eV": {"r²SCAN+rVV10": 4.48, "HSE06": 5.64}}}, "changes": {"from": "Hf0.5Zr0.5O2, stress-free", "the barrier to uniform reversal by the tetragonal structure, in meV per formula unit": {"r²SCAN+rVV10": -3.4, "r²SCAN": -4.5, "PBEsol": -2.7, "LDA": -0.8, "HSE06": -3.1, "methods_agree_on_the_sign": "too close to tell"}, "the barrier to uniform reversal with the layers changing roles, in meV per formula unit": {"r²SCAN+rVV10": -30.9, "r²SCAN": -25.3, "PBEsol": -27.6, "HSE06": -19.3, "methods_agree_on_the_sign": "yes among these, but there is no value in LDA"}, "the barrier to uniform reversal across the cation planes, in meV per formula unit": {"r²SCAN+rVV10": -9.8, "r²SCAN": -8.4, "PBEsol": -13.1, "LDA": -15.0, "HSE06": -11.5, "methods_agree_on_the_sign": "yes"}, "the barrier on the lowest free path found, in meV per formula unit": {"methods_agree_on_the_sign": "yes", "note": "The two paths lead to different reversed states, by different routes, which the methods can rank differently."}, "the polarisation that reverses by the tetragonal structure, in μC/cm²": {"r²SCAN+rVV10": -6.3, "r²SCAN": -6.9, "PBEsol": -6.1, "LDA": -5.5, "methods_agree_on_the_sign": "yes"}, "the polarisation that reverses across the cation planes, in μC/cm²": {"r²SCAN+rVV10": 4.5, "r²SCAN": 4.9, "PBEsol": 4.2, "LDA": 3.8, "methods_agree_on_the_sign": "yes"}}, "r²SCAN+rVV10_structure_at_the_top_by_the_tetragonal_structure": {"cell_A": [[10.489, 0.0, 0.0], [0.0, 10.099, 0.0], [0.0, 0.0, 10.117]], "fractional_positions": {"Al": "0.0192 0.0137 0.0429; 0.2611 0.5042 0.2808", "Hf": "0.9929 0.0086 0.5254; 0.0091 0.2447 0.7774; 0.9815 0.5093 0.5218; 0.0072 0.7569 0.2659; 0.2287 0.2618 0.5141; 0.2342 0.7425 0.5177; 0.5091 0.2463 0.2853; 0.5033 0.2476 0.7790; 0.5061 0.5090 0.0180; 0.4894 0.4981 0.5209; 0.5022 0.7450 0.2749; 0.7572 0.0156 0.7742; 0.7389 0.2423 0.0261; 0.7416 0.2461 0.5272; 0.7420 0.7500 0.0322", "Zr": "0.0005 0.2482 0.2656; 0.9905 0.5051 0.0318; 0.0215 0.7420 0.7795; 0.2638 0.0101 0.2801; 0.2576 0.0002 0.7694; 0.2370 0.2378 0.0193; 0.2605 0.5031 0.7766; 0.2460 0.7380 0.0330; 0.4911 0.0056 0.0286; 0.4900 0.0053 0.5301; 0.5061 0.7460 0.7684; 0.7591 0.9969 0.2727; 0.7512 0.5019 0.2786; 0.7630 0.5122 0.7782; 0.7438 0.7533 0.5311", "O": "0.1451 0.1066 0.1480; 0.1027 0.1269 0.3975; 0.1443 0.1205 0.6482; 0.0984 0.1065 0.9082; 0.0785 0.3437 0.1023; 0.1623 0.3767 0.3586; 0.0754 0.3576 0.6122; 0.1711 0.3425 0.8567; 0.1537 0.6078 0.1678; 0.0830 0.6410 0.4149; 0.1441 0.6174 0.6559; 0.1149 0.6063 0.9077; 0.0830 0.8551 0.1025; 0.1640 0.8656 0.3657; 0.0865 0.8622 0.6226; 0.1814 0.8407 0.8618; 0.3929 0.1471 0.1500; 0.3557 0.1394 0.4058; 0.3968 0.1306 0.6573; 0.3514 0.1255 0.9011; 0.4047 0.3931 0.3700; 0.3334 0.3892 0.6253; 0.4086 0.3815 0.8942; 0.4036 0.6360 0.1354; 0.3368 0.6320 0.3825; 0.3940 0.6344 0.6370; 0.3637 0.6313 0.8918; 0.3371 0.8943 0.1253; 0.4156 0.8928 0.3751; 0.3363 0.8870 0.6207; 0.4271 0.8932 0.8731; 0.6446 0.1182 0.1529; 0.6055 0.1161 0.4042; 0.6442 0.1225 0.6532; 0.6024 0.1244 0.9024; 0.5774 0.3642 0.1371; 0.6546 0.3627 0.3881; 0.5797 0.3620 0.6348; 0.6618 0.3757 0.8915; 0.6468 0.6154 0.1457; 0.5921 0.6144 0.3941; 0.6447 0.6194 0.6468; 0.6123 0.6263 0.8962; 0.5890 0.8629 0.1321; 0.6629 0.8573 0.3790; 0.5916 0.8680 0.6336; 0.6829 0.8717 0.8853; 0.9022 0.1184 0.1321; 0.8515 0.1382 0.3896; 0.8951 0.1422 0.6397; 0.8471 0.1582 0.8808; 0.8345 0.3823 0.1262; 0.9105 0.3924 0.3697; 0.8244 0.4013 0.6182; 0.9240 0.4082 0.8618; 0.8956 0.6243 0.1608; 0.8390 0.6277 0.4080; 0.8966 0.6397 0.6553; 0.8660 0.6520 0.9055; 0.8447 0.8738 0.1386; 0.9144 0.8912 0.3806; 0.8404 0.8991 0.6321", "F": "0.3151 0.4042 0.1347; 0.9372 0.9166 0.8822"}}, "notes_on_the_results": {"doubts": ["In LDA the band with the layers changing roles settled on another way than in r²SCAN+rVV10, so its top (56.2 meV per formula unit) isn't counted as this route's barrier."]}, "run_times": ["tighter r²SCAN+rVV10 relaxations of the phases in our DFT code, 15 runs (96 atoms): 56 to 106 s each on 8 vCPUs (AMD EPYC 9755).", "one route's r²SCAN+rVV10 relaxations and elastic bands in our DFT code, with starts and steps from PET-MAD, 5 runs (96 atoms): 725 to 1,488 s each on 8 vCPUs (AMD EPYC 9755).", "a search for paths with PET-MAD, and its r²SCAN+rVV10 saddles in our DFT code, 2 runs (96 atoms): 1,057 to 1,870 s each on 16 vCPUs (AMD EPYC 9755, Intel Xeon 6975P-C).", "r²SCAN+rVV10 single points in our DFT code, with a search for lower electronic states and Bader charges (96 atoms): 2,062 s on 8 vCPUs (AMD EPYC 9755).", "the phases, bands and saddle relaxed again in r²SCAN, in our DFT code, with steps from PET-MAD (96 atoms): 2,551 s on 8 vCPUs (AMD EPYC 9755).", "tighter r²SCAN relaxations of the phases in our DFT code (96 atoms): 296 s on 8 vCPUs (AMD EPYC 9755).", "r²SCAN single points in our DFT code, with a search for lower electronic states (96 atoms): 1,072 s on 8 vCPUs (AMD EPYC 9755).", "the phases, bands and saddle relaxed again in PBEsol, in our DFT code, with steps from PET-MAD (96 atoms): 1,280 s on 8 vCPUs (AMD EPYC 9755).", "tighter PBEsol relaxations of the phases in our DFT code (96 atoms): 212 s on 8 vCPUs (AMD EPYC 9755).", "PBEsol single points in our DFT code, with a search for lower electronic states (96 atoms): 268 s on 8 vCPUs (AMD EPYC 9755).", "the phases, bands and saddle relaxed again in LDA, in our DFT code, with steps from PET-MAD (96 atoms): 2,612 s on 8 vCPUs (Intel Xeon 6975P-C).", "tighter LDA relaxations of the phases in our DFT code (96 atoms): 177 s on 8 vCPUs (AMD EPYC 9755).", "LDA single points in our DFT code, with a search for lower electronic states (96 atoms): 151 s on 8 vCPUs (AMD EPYC 9755).", "HSE06 single points in our DFT code, with a search for lower electronic states, 2 runs (96 atoms): 73 to 112 s each on one H100.", "r²SCAN+rVV10 single points in our DFT code, with a search for lower electronic states and Berry phases (96 atoms): 2,162 s on 8 vCPUs (AMD EPYC 9755).", "r²SCAN single points in our DFT code, with a search for lower electronic states and Berry phases (96 atoms): 2,712 s on 8 vCPUs (Intel Xeon 6975P-C).", "PBEsol single points in our DFT code, with a search for lower electronic states and Berry phases (96 atoms): 739 s on 8 vCPUs (AMD EPYC 9755).", "LDA single points in our DFT code, with a search for lower electronic states and Berry phases (96 atoms): 473 s on 8 vCPUs (AMD EPYC 9755).", "r²SCAN+rVV10 single points in our DFT code, with a search for lower electronic states, 3 runs (96 atoms): 222 to 334 s each on 8 vCPUs (AMD EPYC 9755)."]}